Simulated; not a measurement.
{"formula": "C9H7BrCuN3O2", "space_group": "P-1", "property": "surface energy and band edges", "of": {"face": "(1 0 3)", "termination": "2 H, with CuH at 0.11 Å beneath it as cut"}, "method": {"name": "r²SCAN+rVV10 on a slab, with HSE06 for the band edges that are marked so", "program": "dft", "known_error": "In our tests on ten faces, ionisation energies were on average 0.4 eV off in HSE06 and 0.8 in r²SCAN, and up to 1.1 and 1.7 too low (MgO), and seven faces' affinities 0.3 and 0.4 eV off on average, and up to 0.9 and 1.2; the surface energy is untested."}, "notes": ["Layers, chains or molecules can stay where the learned potential left them, with forces under the limit, so the outer atoms' moves are unsure.", "The cut breaks 1.4 Cu–Br (2.47 Å) bonds per nm², besides 0.7 Cu–Cu (2.73 Å) contacts, for the two new faces together.", "The slab is bare and stoichiometric. A learned potential (PET-OMat) chose its cut and starting positions, from which r²SCAN+rVV10 relaxed it, with its middle held. A reconstruction may have been missed.", "The remaining notes are on the crystal's structure and ground state.", "r²SCAN binds monovalent Cu in halides too weakly against divalent Cu and the metal, by 0.3 to 0.5 eV for each Cu atom in our tests against measurement. So it makes the real CuCl, CuBr and CuI unstable, and halides with less Cu too stable.", "r²SCAN+rVV10 puts Cu's and Ag's filled d levels too high, so such a compound's gap is typically 0.6 to 1.1 eV too narrow, and can close."], "caution": "The crystal's structure or ground state is in some doubt; see the notes after the results.", "values": {"surface_energy_J_per_m2": 0.17, "ionisation_energy_eV": 4.48, "electron_affinity_eV": 3.3, "ionisation_energy_hse06_eV": 5.26, "electron_affinity_hse06_eV": 2.98, "gap_at_face_eV": 1.18, "tensile_surface_stress_averaged_over_directions_N_per_m": 0.2, "outer_atoms_move_out_from_slab_middle_A": {"H": {"least": -0.42, "greatest": 0.13}}}, "structure": {"cell": {"a": 3.817, "b": 6.545, "c": 18.877, "alpha": 93.52, "beta": 91.83, "gamma": 96.35}, "sites": [["Cu", "2i", 0.1232, 0.198, 0.0222], ["C", "2i", -0.0036, 0.9107, 0.8284], ["C", "2i", 0.1529, 0.6196, 0.8501], ["C", "2i", 0.2036, 0.8342, 0.4307], ["C", "2i", 0.474, 0.3469, 0.746], ["C", "2i", 0.3789, 0.5392, 0.7302], ["C", "2i", 0.442, 0.5116, 0.3894], ["C", "2i", 0.3482, 0.7053, 0.3745], ["C", "2i", 0.6106, 0.2255, 0.6935], ["C", "2i", 0.4215, 0.6113, 0.6627], ["O", "2i", 0.1733, 0.78, 0.492], ["O", "2i", 0.1117, 0.0097, 0.4103], ["N", "2i", -0.0023, 0.2254, 0.1198], ["N", "2i", 0.1303, 0.8487, 0.7688], ["N", "2i", 0.2309, 0.6619, 0.783], ["H", "2i", 0.1113, 0.9444, 0.1639], ["H", "2i", 0.2106, 0.4835, 0.8757], ["H", "2i", 0.0076, 0.0892, 0.4509], ["H", "2i", 0.4416, 0.2914, 0.7986], ["H", "2i", 0.4072, 0.4571, 0.442], ["H", "2i", 0.6843, 0.0757, 0.7049], ["H", "2i", 0.345, 0.7605, 0.6516], ["Br", "2i", 0.4027, 0.7583, 0.053]], "relaxed_in": "r²SCAN+rVV10", "starting_structure": "a measured one from the Crystallography Open Database", "slab": {"atoms": 276, "thickness_A": 19.1, "surface_cell": {"a": 6.54, "b": 22.39, "gamma": 89.7}}}, "ground_state": {"method": "r²SCAN+rVV10", "program": "dft", "energy_above_hull_meV_per_atom": 228, "magnetic_order": "none"}, "notes_on_the_results": {"notes": ["Another cut of this face gives 0.23 J/m².", "The remaining notes are on the crystal's structure and ground state.", "The crystal's relaxation moved far from the starting structure.", "Its volume ends 10% smaller and its cell's b ends 13% shorter than in the measured structure from which it began. The calculation leaves out thermal and zero-point expansion."]}, "run_times": {"this_property": ["The learned potential PET-OMat, first guess at the structure, which DFT may not use (46 atoms): 37 s on 4 vCPUs (AMD EPYC).", "The learned potential PET-OMat, screening and relaxations of candidate slabs, 6 runs: from 7 s (at most 128 atoms) to 28 min (at most 200 atoms, 11 faces) on 16 vCPUs (AMD EPYC), summing to 57 min.", "r²SCAN+rVV10 relaxation in a fixed cell, 10 runs (3 k-points, cell with vacuum): from 2.0 min (184 atoms, 14 steps) to 6.7 min (276 atoms, 22 steps) on 16 vCPUs (AMD EPYC), summing to 35 min.", "r²SCAN+rVV10 single point, 18 runs: from 11 s (46 atoms, 32 k-points) to 1.9 min (276 atoms, 6 k-points, cell with vacuum) on 16 vCPUs (AMD EPYC), summing to 17 min.", "r²SCAN+rVV10 single point with band energies, 7 runs: from 7 s (46 atoms, 18 k-points, bands at 1 k-point) to 3.5 min (276 atoms, 6 k-points, bands at 11 k-points, cell with vacuum) on 16 vCPUs (AMD EPYC), summing to 16 min.", "HSE06 single point with band energies (46 atoms, 36 k-points, bands at 4 k-points): 79 s on 32 vCPUs (AMD EPYC).", "HSE06 single point, 5 runs (184 atoms, 2 k-points, cell with vacuum): 2.5 to 3.3 min each on 16 vCPUs (AMD EPYC), summing to 14 min.", "Together these used 38 vCPU-hours.", "These runs were for 5 cuts of its faces together."]}}